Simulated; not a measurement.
{"film": "amorphous In–Ga oxide (In:Ga = 1:2)", "defect": "an oxygen vacancy", "method": "Plane-wave PAW DFT in VASP 6.6.1, with the potentials In_d, Ga_d_GW, Zn, O and H, at 450 eV, in a periodic amorphous cell of about 72 metal atoms, made self-consistent at the one k-point (¼, ¼, ¼). Each run begins with a rough one in PBEsol, which in a charged cell gives a BRMIX warning, as it starts from neutral atoms. Every run is a single point at a structure that r²SCAN relaxed in our DFT code, in a cell that a learned potential had quenched. A defect's structure is a minimum from a search about one site. It needn't be the lowest there, nor its charge the stable one. The cell has one defect for about 100 O, and a uniform background cancels any charge. Its O are matched to the perfect film's by the least movement, which also names any vacant site, and a distance from the defect is from the nearest of that site and its H. r²SCAN and LAK are meta-GGAs, and HSE06 is a screened hybrid. A quadrupole coupling, as NMR sees it, is C_Q = eQV_zz/h, where V_zz is the largest principal value in size of the electric field gradient at the nucleus, with the atoms at rest and no spin. η is that tensor's asymmetry, from 0 to 1, and near 1 the sign of C_Q means little. Q is 2.85783 for ²H, −25.58 for ¹⁷O, 772 for ¹¹⁵In, 107 for ⁷¹Ga and 122 for ⁶⁷Zn, in mb (Pyykkö, Mol. Phys. 116, 1328, 2018), the last good to 8%. The cores are frozen, so their polarisation is left out. The atoms described are any H, any hydroxyl's O, the nearest metal to any H on metal and, where electrons are trapped, the nearby metal or pair of metals whose spheres gain most s electrons in r²SCAN. Beside an H, those must also match the metals that hold the electrons in our DFT code. If that leaves no O or no metal, the most changed one is added, which is that within 4 Å whose 1s level the defect moves most, up or down. In, Ga and Zn count as bonded to O within 2.65, 2.35 and 2.5 Å, and to H within 2.45, 2.2 and 2.25, and H to O within 1.3.", "film's_making": "The film is modelled by 8 cubic, periodic and stoichiometric cells of 180 atoms, with no surface and no hydrogen of their own. A learned potential cooled each from a melt, at 10 K/ps from 1,900 to 700 K, at no pressure. r²SCAN relaxed the cells to zero pressure, though a cube keeps a shear stress of about 1 GPa, and aged them: it put a vacancy (neutral, and +2) or a proton at each O, or a hydride beside each metal atom, relaxed, undid that and relaxed again, and kept any form that was over 0.04 eV lower with no O–O or metal–metal bond. A wider search can still find lower ones. A sputtered or ALD film isn't made so, and its structure may differ.", "known_errors": "Against PySCF's r²SCAN with all electrons in 11 small molecules, the gradients at In, Ga and Zn were on average 10 to 12% too small with the usual potentials, and 2 to 4% with semicore ones, which free the next s and p shells. With either they were about 4% too small at O, and 3% too large at H. In four cells of amorphous InGaZnO₄, semicore potentials raised In's by 10%, Ga's by 9% and Zn's by 4%. No value here is corrected for that. In five defects' cells with the usual potentials, a cutoff of 600 eV or four k-points moved an element's in r²SCAN by under 1% on average. No larger cell was tried, and no second code has repeated a film.", "lab_check": "Against seven measured couplings of Zn, Ga and O in crystalline oxides and hydroxides, r²SCAN's median miss was 20%, which misses our bar of 15%, LAK's 20% and HSE06's 18%. r²SCAN's were 20 to 26% too small at three Ga, 43% at the one Zn, and up to 17% too large at three O. With semicore potentials, which we tried afterwards, its median miss was 18%. We found none at In or H, or in a film.", "series": "Quadrupole couplings: oxygen vacancies in amorphous In–Ga oxide (In:Ga = 1:2)", "cell": {"name": "cell 4, site 120", "atoms_with_no_defect": "In24 Ga48 O108", "side_Å": 13.1, "film's_density_g/cm³": 5.82}, "charge": "0", "metals_about_the_vacant_site_in_the_perfect_film": "Ga3", "atoms_within_4_Å_of_the_defect_or_described_below,_by_their_numbers_in_this_cell,_xyz_in_Å": "the vacant site: 0.00 0.00 0.00; Ga 37: -0.20 0.66 -1.47; Ga 32: -0.09 1.28 1.12; Ga 48: 1.00 -2.02 0.51; O 165: 2.37 -0.87 -0.18; O 92: -1.11 -0.69 -2.46; Ga 57: 2.64 0.84 -0.78; O 77: -1.73 0.86 2.16; O 151: 0.28 -2.63 -1.20; O 124: 1.46 1.11 -2.26; O 86: 1.24 -1.00 2.45; O 142: 2.07 2.25 0.19; O 162: -0.53 -2.66 1.49; Ga 51: -1.51 -2.27 -1.54; O 168: -1.19 2.86 0.68; O 152: -1.37 1.96 -2.13; O 130: 0.87 1.91 2.59; O 103: -3.42 0.47 -0.19; Ga 39: -2.85 1.90 0.90; O 148: -2.66 -2.55 -0.13; Ga 49: 0.02 -2.16 3.18; Ga 63: -3.18 1.40 -1.83", "nuclei": [{"nucleus": "¹⁷O of atom 162", "is": "the most changed O within 4 Å", "neighbours_(and_how_many_O_each_metal_has)": "Ga at 1.85 Å (4 O), Ga at 1.93 Å (5 O), Ga at 1.93 Å (5 O)", "from_the_defect_Å": 3.09, "in_the_perfect_film": "Ga at 1.84 Å (4 O), Ga at 1.92 Å (5 O), Ga at 1.98 Å (6 O)", "moved_from_there_Å": 0.05, "in_the_perfect_film_in_r²SCAN": {"C_Q_MHz": 5.77, "η": 0.58}, "C_Q_MHz": {"r²SCAN": 5.41, "LAK": 4.96, "HSE06": 5.66}, "η": {"r²SCAN": 0.79, "LAK": 0.84, "HSE06": 0.77}}, {"nucleus": "⁷¹Ga of atom 32", "is": "a metal with a share of the trapped electrons", "neighbours": "O at 1.87, 1.97 and 1.99 Å; nearest metal Ga at 2.67 Å", "from_the_defect_Å": 1.71, "in_the_perfect_film": "O at 1.82, 1.87, 1.92 and 1.99 Å; nearest metal Ga at 2.87 Å", "moved_from_there_Å": 0.33, "s_electrons_gained_in_r²SCAN": 0.09, "in_the_perfect_film_in_r²SCAN": {"C_Q_MHz": -28.1, "η": 0.53}, "C_Q_MHz": {"r²SCAN": -26.6, "LAK": -28.1, "HSE06": -27.7}, "η": {"r²SCAN": 0.48, "LAK": 0.47, "HSE06": 0.48}}, {"nucleus": "⁷¹Ga of atom 37", "is": "a metal with a share of the trapped electrons", "neighbours": "O at 1.86, 1.89 and 1.91 Å; nearest metal Ga at 2.67 Å", "from_the_defect_Å": 1.63, "in_the_perfect_film": "O at 1.83, 1.83, 1.85 and 1.88 Å; nearest metal Ga at 3.01 Å", "moved_from_there_Å": 0.35, "s_electrons_gained_in_r²SCAN": 0.08, "in_the_perfect_film_in_r²SCAN": {"C_Q_MHz": 11.9, "η": 0.95}, "C_Q_MHz": {"r²SCAN": -11.3, "LAK": -12.4, "HSE06": -12.0}, "η": {"r²SCAN": 0.54, "LAK": 0.53, "HSE06": 0.52}}], "other_atoms_within_4_Å": {"columns": "the atom (and its neighbours), its distance from the defect in Å, C_Q in MHz in the perfect film in r²SCAN, the same here in r²SCAN, LAK and HSE06, and η here in r²SCAN", "rows": ["Ga 48 (5 O, was 6 O) 2.31 12.0 -16.0 -16.3 -16.7 0.69", "O 165 (Ga3, was InGa3) 2.53 2.75 4.57 4.27 4.77 0.66", "O 92 (Ga3) 2.79 5.34 5.55 5.23 5.71 0.14", "Ga 57 (4 O) 2.88 -23.3 -19.7 -19.8 -20.6 0.70", "O 77 (Ga3) 2.90 5.37 5.53 5.13 5.74 0.66", "O 151 (Ga3) 2.91 5.69 5.85 5.49 6.04 0.25", "O 124 (InGa2) 2.91 5.70 5.90 5.51 6.13 0.83", "O 86 (Ga3) 2.92 4.08 4.85 4.63 4.99 0.37", "O 142 (In2Ga) 3.06 3.28 2.97 2.80 3.16 0.88", "Ga 51 (4 O) 3.13 22.8 20.0 20.0 20.7 0.89", "O 168 (In2Ga2) 3.17 1.99 2.06 1.97 2.06 0.73", "O 152 (InGa2) 3.20 4.85 4.42 4.21 4.56 0.23", "O 130 (InGa2) 3.34 5.79 5.50 5.19 5.71 0.53", "O 103 (Ga3) 3.46 5.02 4.80 4.54 4.89 0.38", "Ga 39 (5 O) 3.54 15.2 13.7 13.9 14.1 0.12", "O 148 (InGa2) 3.69 4.81 4.64 -4.29 4.84 0.94", "Ga 49 (4 O) 3.84 -12.2 11.3 11.3 11.8 0.70", "Ga 63 (4 O) 3.92 -30.9 -31.1 -31.3 -32.3 0.86"]}, "run_times": ["r²SCAN ground state, with core levels and field gradients, in VASP, 2 runs (179 to 180 atoms): 700 to 738 s each on 16 vCPUs (AMD EPYC, Intel Xeon).", "LAK ground state, with core levels and field gradients, in VASP (179 atoms): 820 s on 16 vCPUs (Intel Xeon).", "HSE06 ground state, with core levels and field gradients, in VASP (179 atoms): 5,962 s on 16 vCPUs (Intel Xeon)."]}